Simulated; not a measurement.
{"formula": "TaCo2Cu", "space_group": "P4/mmm", "property": "altermagnetism and spin splitting", "method": {"name": "r²SCAN", "program": "dft", "known_error": "Its classing of a given order agreed with a second analysis for all 137 antiferromagnets in our tests, so it is as sure as the calculated order and structure."}, "notes": ["The values leave out spin–orbit coupling.", "The remaining notes are on the crystal's structure and ground state.", "r²SCAN puts the magnetic metals Cr, Fe and Co too low in energy beside many of their compounds, so one that has been made can seem unstable, most of all where that element is among its competing phases."], "caution": "The crystal's structure or ground state is in some doubt; see the notes after the results.", "structure": {"cell": {"a": 3.81, "c": 3.334}, "sites": [["Ta", "1a", 0, 0, 0], ["Co", "2e", 0, 0.5, 0.5], ["Cu", "1c", 0.5, 0.5, 0]], "relaxed_in": "r²SCAN", "starting_structure": "a calculated one from the Alexandria database"}, "values": {"is_altermagnet": false, "largest_spin_moment_within_a_sphere_μB": 0.5}, "ground_state": {"method": "r²SCAN", "program": "dft", "energy_above_hull_meV_per_atom": 92, "magnetic_order": "antiferromagnetic"}, "notes_on_the_results": {"notes": ["In the calculated order, spins are parallel out to 2.69 Å, and opposed in all of the Co–Co pairs at 3.33 Å and in none at 3.81 Å. The real crystal's pattern can be another.", "It isn't an altermagnet, since a translation takes one spin's atoms to the other's, which makes the two spins' bands the same at every k-point. None of the orders that were searched is one.", "The remaining notes are on the crystal's structure and ground state.", "Another structure of this formula, one built by analogy with a form of TaRh₂Cu, in space group Fm-3m, lies 58 meV per atom below the crystal.", "DFT often gives a metal weak moments that the real one lacks, so this one's may not be real."]}}